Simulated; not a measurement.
{"formula": "YMg2Co", "space_group": "P-1", "property": "surface energy and work function", "of": {"face": "(0 1 0)", "termination": "Y, with MgCo at 0.12 Å beneath it as cut"}, "method": {"name": "r²SCAN on a slab", "program": "dft", "known_error": "In our r²SCAN tests on four faces of Fe and Ni, work functions were 0.25 to 1.0 eV too low, and Fe's mean surface energy matched measurement; other magnets' are untested."}, "notes": ["The surface stress is rough: in our test on one face of a metal, it went from 0.8 to 1.9 N/m with the mesh and the thickness.", "The moments are sizes, for each element's outermost atoms, however deep those lie. Each is within a sphere whose radius is about 0.4 of its atom's shortest bond, so a change in that bond at the face changes the value by that alone.", "The cut breaks 16.0 Y–Mg (3.31 to 3.46 Å), 5.3 Mg–Co (2.62 Å), 5.3 Mg–Mg (3.07 Å), 5.3 Y–Co (2.92 Å), 2.7 Co–Co (2.28 Å) and 2.7 Y–Y (3.48 Å) bonds per nm², for the two new faces together.", "The slab is bare and stoichiometric. A learned potential (PET-OMat) chose its cut and starting positions, from which r²SCAN relaxed it, with its middle held. A reconstruction may have been missed, and no other thickness was tried.", "The remaining notes are on the crystal's structure and ground state.", "r²SCAN puts the magnetic metals Cr, Fe and Co too low in energy beside many of their compounds, so one that has been made can seem unstable, most of all where that element is among its competing phases.", "r²SCAN can give a metal moments that are too large, or that the real one lacks, and can choose the wrong order."], "caution": "Some of these results are doubtful; see the notes after them.", "values": {"surface_energy_J_per_m2": 1.01, "work_function_eV": 3.22, "tensile_surface_stress_averaged_over_directions_N_per_m": 0.2, "outer_atoms_move_out_from_slab_middle_A": {"Y": -0.12}, "moment_within_spheres_of_topmost_atoms_μB": {"Co": 1.28}, "their_moment_within_spheres_in_the_crystal_μB": {"Co": 1.29}}, "structure": {"cell": {"a": 5.309, "b": 5.479, "c": 7.19, "alpha": 68.31, "beta": 78.93, "gamma": 61.78}, "sites": [["Y", "2i", 0.2423, 0.3129, 0.3433], ["Mg", "2i", 0.0854, 0.9299, 0.8113], ["Mg", "2i", 0.4065, 0.2813, 0.8425], ["Co", "2i", 0.2957, 0.7073, 0.4993]], "relaxed_in": "r²SCAN", "starting_structure": "a calculated one from the Alexandria database", "slab": {"atoms": 48, "thickness_A": 13.7, "surface_cell": {"a": 8.08, "b": 9.72, "gamma": 107.4}}}, "ground_state": {"method": "r²SCAN", "program": "dft", "energy_above_hull_meV_per_atom": 80, "magnetic_order": "antiferromagnetic"}, "notes_on_the_results": {"notes": ["Relaxing forms new Co–Co bonds of 2.33 Å in place of severed ones.", "The slab was started in the crystal's magnetic order, and no other was tried, but the spins of some Co atoms near a face turned over.", "Another cut of this face gives 1.07 J/m².", "The remaining notes are on the crystal's structure and ground state.", "The crystal's relaxation began in space group C2/c with 8 atoms in the primitive cell, and didn't keep that symmetry.", "Against the structure on which the magnetic orders were first compared, the lowest one's relaxation strains the crystal by up to 1.2% and shifts atoms by up to 0.25 Å."]}, "run_times": {"this_property": ["The learned potential PET-OMat, first guess at the structure, which DFT may not use (16 atoms): 8 s on 4 vCPUs (AMD EPYC).", "The learned potential PET-OMat, screening and relaxations of candidate slabs, 3 runs (at most 96 atoms): from 51 s (1 face) to 6.3 min (15 faces) on 16 vCPUs (AMD EPYC), summing to 8.5 min.", "r²SCAN relaxation in a fixed cell, 4 runs (spin-polarised, cell with vacuum): from 1.8 min (32 atoms, 28 k-points, 5 steps) to 7.6 min (48 atoms, 21 k-points, 5 steps) on 16 vCPUs, summing to 23 min.", "r²SCAN single point, 7 runs (spin-polarised): from 1.9 min (48 atoms, 50 k-points, cell with vacuum) to 6.7 min (48 atoms, 42 k-points, cell with vacuum) on 16 vCPUs, summing to 22 min.", "Together these used 14 vCPU-hours.", "These runs were for 4 cuts of its faces together."]}}